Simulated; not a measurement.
{"formula": "AlTaO4", "space_group": "Pbcn", "property": "point defect", "of": {"defect": "W on Ta's site"}, "method": {"name": "r²SCAN supercell at one k-point, searched from several starting structures in PBEsol, relaxed in VASP, given its energies by single points in our DFT code, corrected for its size, and set against HSE06's band edges", "program": "VASP 6.6.1 for the supercells' structures, with our DFT code for their energies, our DFT code for the band edges and the permittivity, and pydefect 0.10.1 for the correction", "known_error": "Twenty donors' levels were 0.15 eV from measured ones on average, but the seven deeper than 0.1 eV were 0.4 off and the worst 1.4; formation energies were 0.5 eV off for Schottky and Frenkel pairs, nearly all in halides, and a like calculation of neutral oxygen vacancies was 0.8 eV off. All those tests but the oxygen vacancies' had VASP's energies for the supercells, and not our DFT code's. The cells weren't relaxed again in our DFT code, which would usually change the energies only slightly. A capture's relaxation and emission peak are more sensitive to that."}, "notes": ["Charges from +1 to −3 were calculated, in a supercell of 96 atoms whose images lie 9.5 Å apart. There, at one mean-value k-point, away from Γ, VASP relaxed 19 defect structures with PBEsol, and then, with r²SCAN, the best at each charge that the defect held. A relaxation stops, often at its first step in the second functional, once it is predicted to gain under 4 meV more in the first or 8 meV in the second, and that gain is counted. One that runs out of steps may have up to 50 meV left. The size correction (after Kumagai and Oba) uses a static permittivity of 17 to 46 by axis.", "The remaining notes are on the crystal's structure and ground state.", "In a wide-gap oxide of Ti, V, Nb, Ta, Mo or W, the gap in r²SCAN is typically 0 to 15% below the measured edge of absorption, by our tests."], "caution": "Some of these results are doubtful; see the notes after them.", "structure": {"cell": {"a": 4.473, "b": 11.286, "c": 4.759}, "sites": [["Al", "4c", 0, 0.0651, 0.25], ["Ta", "4c", 0, 0.3319, 0.25], ["O", "8d", 0.2261, 0.1873, 0.081], ["O", "8d", 0.2329, 0.0573, 0.5771]], "relaxed_in": "r²SCAN", "starting_structure": "a measured one from the Crystallography Open Database"}, "values": {"host_band_gap_eV": 4.96, "stable_charges": [1, 0, -1, -2], "transition_levels": [{"charges": "+1/0", "above_valence_band_eV": 3.71, "below_conduction_band_eV": 1.25}, {"charges": "0/-1", "above_valence_band_eV": 4.13, "below_conduction_band_eV": 0.83}, {"charges": "-1/-2", "above_valence_band_eV": 4.7, "below_conduction_band_eV": 0.26}], "formation_energy_with_fermi_level_at_valence_band_top_eV": {"+1": -2.92, "0": 0.8, "-1": 4.92, "-2": 9.63}, "formation_energy_with_fermi_level_in_mid_gap_eV": -0.44, "growth_for_these_energies": {"favours_the_defect": "most", "chemical_potentials_from_elements_at_0_K_eV": {"W": 0.0, "Ta": -3.01}, "in_equilibrium_with": ["solid AlWO₄ from the Materials Project"]}, "unpaired_electrons": {"+1": 0, "0": 1, "-1": 2, "-2": 3}, "capture_of_a_carrier": {"charge_before": 0, "captures": "hole", "zero_phonon_line_eV": 3.71, "relaxation_energy_eV": null, "mean_phonon_energy_meV": null, "huang_rhys_factor": null, "classical_barrier_to_nonradiative_capture_eV": null, "emission_peak_if_radiative_eV": null, "emission_width_at_300_K_eV": null}}, "ground_state": {"method": "r²SCAN", "program": "our DFT code", "energy_above_hull_meV_per_atom": 0, "magnetic_order": "none"}, "notes_on_the_results": {"notes": ["Aligned by the mean electrostatic potential, HSE06's valence-band top lies 0.79 eV below r²SCAN's, and its conduction-band bottom 0.28 eV above r²SCAN's, whose gap is 3.88 eV with the supercell's settings. These values leave out spin–orbit coupling, which narrows the ground state's gap by 0.02 eV. Unless it is said below, a deep level stays put while those edges move, so its depth changes by that edge's shift.", "The formation energies and levels are from single points in our DFT code with r²SCAN, at the same k-point, on the structures that VASP relaxed: the perfect cell's and the defect's at charges of +1, 0, −1, −2 and −3. The elements' energies are our DFT code's too, as the chemical potentials are. The structures, the spins, the orbitals that decide which states count and the relaxation that follows a capture are VASP's. So are r²SCAN's own gap and band edges above, and the energy by which the perfect crystal traps a carrier, which therefore compares only roughly with the energies here.", "At a charge of +1, it has 6 O at 1.86 to 2.01 Å, where Ta had 6 O at 1.91 to 2.08 Å. At a charge of 0, with one unpaired electron and 87% of the atoms' spin on one W, it has 6 O at 1.93 to 2.05 Å, where Ta had 6 O at 1.91 to 2.08 Å. At a charge of −1, with two unpaired electrons and 86% of the atoms' spin on one W, it has 6 O at 1.97 to 2.09 Å, where Ta had 6 O at 1.91 to 2.08 Å. At a charge of −2, with three unpaired electrons and 76% of the atoms' spin on one W, it has 6 O at 2.03 to 2.09 Å, where Ta had 6 O at 1.91 to 2.08 Å.", "At a charge of 0 the defect can capture a hole from the valence-band top, which frees 3.71 eV. The energy that the atoms then give to phonons is too sensitive to the small forces that were left on the initial structure, so it isn't given, and nor is what follows from it. Any error in HSE06's gap passes into these energies. The hole is taken from its band's edge, though by this method it first traps itself in this crystal, by 0.70 eV, which would lower the zero-phonon line by as much.", "Where W has a partly filled d or f shell, its levels are less sure, since r²SCAN misplaces such a shell. That near the conduction-band bottom, and at so high a charge, (−1/−2) may not lie in the gap at all, given the error of the correction for the cell's size.", "These numbers aren't settled, and are only for information. With the Fermi level at the valence-band top, the formation energy came out at 15.91 eV at a charge of −3.", "O₂ is taken as no richer than at 1000 K and 1 bar, and all else is at 0 K. With the Fermi level less than 2.92 eV above the valence-band top, or less than 0.14 eV below the conduction-band bottom, its energy is below zero, so it would form until it had pushed the Fermi level back.", "The level (−1/−2) lies inside r²SCAN's own conduction band, and would leave the gap if it moved with that edge to HSE06's. By this method, the last electron at a charge of −2 is bound hardly more deeply, if at all, than one that traps itself in the perfect crystal, which gains 0.25 eV with its self-interaction avoided. So it may belong or pass to the host, and that charge may not be stable. Each charge's spin was chosen in PBEsol, at a k-point that splits degenerate levels, so a higher one may be the true one. Only the nearest neighbours are listed, so longer bonds may be left out. In such a compound of Ta, HSE06's gap may be too wide as well as too narrow, and the levels' depths err with it. The edges' error also passes into the formation energies of charged states, and of those with a shallow or localised carrier."]}, "run_times": {"this_property": ["Our DFT code, r²SCAN single point, 7 runs: from 12 s (24 atoms, 40 k-points) to 2.1 min (96 atoms, 1 k-point, spin-polarised, charged cell) on 4 vCPUs (Intel Xeon), summing to 8.5 min.", "Our DFT code, HSE06 single point with band energies (24 atoms, 30 k-points, bands at 3 k-points): 61 s on 16 vCPUs (AMD EPYC).", "Our DFT code, r²SCAN single point with band energies (24 atoms, 108 k-points, bands at 4 k-points): 14 s on 4 vCPUs (AMD EPYC).", "Our DFT code, r²SCAN DFPT Γ-point phonons, permittivity and Born charges with their ground state (24 atoms, 40 k-points, further k-points of its own for the field's response): 39 s on 16 vCPUs (AMD EPYC).", "pydefect, finite-size charge corrections, 23 runs: 2 to 4 s each on 4 vCPUs, summing to 66 s.", "Its runs, timed or not, include those on the perfect crystal, and any on an element, but not those behind its hull of competing phases."]}}